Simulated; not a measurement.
{"formula": "MgRh4Zn3", "space_group": "R-3m", "property": "electric field gradients and quadrupole couplings", "method": {"name": "r²SCAN", "program": "dft", "known_error": "In our tests on 74 crystals, 83 quadrupole couplings of various elements lay typically 10% from the measured ones, and within 25% four times in five, though small ones can be far off."}, "notes": ["The gradients are for atoms at rest. Vzz is the tensor's principal value of largest size. A coupling is the size of eQVzz/h, for the isotope's tabulated quadrupole moment Q (Stone, IAEA, INDC(NDS)-0833, 2021). A site's number counts its element's sites in the structure's order."], "caution": "Some of these results are doubtful; see the notes after them.", "values": {"sites": {"Mg": {"Vzz_1e21_V_per_m2": 0.08, "asymmetry": 0.0, "isotope": "25Mg", "quadrupole_coupling_size_MHz": 0.362, "highest_NQR_line_MHz": 0.108}, "Rh1": {"Vzz_1e21_V_per_m2": 0.26, "asymmetry": 0.0}, "Rh2": {"Vzz_1e21_V_per_m2": -0.25, "asymmetry": 0.0}, "Zn1": {"Vzz_1e21_V_per_m2": -0.23, "asymmetry": 0.0, "Vzz_axis": "along c (towards a neighbouring Rh)", "isotope": "67Zn", "quadrupole_coupling_size_MHz": 0.684, "highest_NQR_line_MHz": 0.205}, "Zn2": {"Vzz_1e21_V_per_m2": -0.03}}}, "structure": {"cell": {"a": 4.255, "c": 20.833}, "sites": [["Mg", "3a", 0, 0, 0], ["Rh", "6c", 0, 0, 0.1274], ["Rh", "6c", 0, 0, 0.3773], ["Zn", "3b", 0, 0, 0.5], ["Zn", "6c", 0, 0, 0.2512]], "relaxed_in": "r²SCAN", "starting_structure": "a calculated one from the Alexandria database"}, "ground_state": {"method": "r²SCAN", "program": "dft", "energy_above_hull_meV_per_atom": 1, "magnetic_order": "none"}, "notes_on_the_results": {"notes": ["At Mg, Rh1 and Rh2, a coarser mesh of k-points may change the gradient by up to a quarter, or by 0.04 × 10²¹ V/m² where it is small.", "At Zn2 the asymmetry comes out as 0.00, with Vzz along c (towards a neighbouring Rh), and 67Zn's coupling and highest NQR line as 0.098 and 0.03 MHz. Only Vzz is given as a value, and it shows only that the gradient is near zero, since in a metal so small a one may be mostly the k-mesh's noise."]}, "run_times": {"this_property": ["r²SCAN single point with electric field gradients (8 atoms, 4,000 k-points): 15 s on 16 vCPUs (AMD EPYC).", "r²SCAN single point with electric field gradients (8 atoms, 1,728 k-points): 21 s on 4 vCPUs (AMD EPYC).", "Together these used 5.4 vCPU-minutes."]}}